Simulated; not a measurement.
{"title": "Electromigration: the electrons' wind on dissolved Ge as it jumps into a vacancy of Al", "method": "Plane-wave PAW DFT, at 570 eV with a Fermi–Dirac smearing of 0.1 eV and no spin–orbit coupling, in a cell of 64 sites at the cold lattice. r²SCAN relaxed this named jump's ends, from shaken starts, and its path, by a nudged elastic band of five images, and searched its start and top for lower electronic states. Other routes through the crystal weren't searched here. On a spline through that band, and with no further relaxation, 9 images (half of them by symmetry) gave self-consistent Hamiltonians on 5×5×5 k-points, which the program projected on s, p and d orbitals on 2×2×2. The highest energy is that of a parabola through the top three. The wind is from our own script, and not from that program. It sets each Hamiltonian into the infinite crystal, solves for the scattered waves at the Fermi level (broadened by 0.06 eV) to all orders, fills them as a current would with one relaxation time for all, and sums their work on the atom and its yielding neighbours. Between images it interpolates the Hamiltonians by a cubic, and takes more points of that wherever the force peaks. PBEsol, RPBE and LAK take the same path, scaled to each one's own volume of the crystal, and start from the same spin state. This is a jump in the bulk, whereas atoms in a thin line mostly move along its boundaries and faces. LAK's energies aren't given.", "our tests": "From cells of 64 sites to ones of 108 or 125, r²SCAN's K changed by 1 to 11% for the own atoms of Al, Cu and Mo, by 9 µΩ·cm (over half of a value near zero) for Rh's, and by 40% for Ni in NiAl. From about 100 sites to twice as many, it changed by 7% for that jump and by 4% for one of Al in CuAl2. Twice as many images changed it by 2% or less for Mn in Cu and Nb in Al3Nb, by 3 and 12 µΩ·cm (17% and nearly all, of values near zero) for Ir in IrAl and Rh in RhSi, and by 6 to 48% for Co in Cu, Rh, Ir, W and Co2Si, whose electronic state seems to switch on the way. A band of 11 images changed it by at most 5% in five crooked jumps, and twice the broadening raised Mo's by 11%. On unrelaxed jumps in PBEsol, a rough second route through the program's own linear response gave the force at the top within about 15% in Cu and Al and 35% in Mo. The single relaxation time is untested, and matters most where electrons and holes nearly cancel.", "lab check": "This method missed its lab check. Against 14 firmly measured effective charges times resistivities, nearly all in noble or simple metals, the main method had the wrong sign in 1 (sodium, whose cold cell distorted), and erred by a factor of 1.7 on average, with a wrong sign counted as tenfold. Against 14 less certain ones it had the wrong sign in 4, and the factor was 3.3. In transition metals its sign was wrong in 3 of 4. Most measurements include the direct force, and laboratories differ severalfold. We found none for Ru, Mo, Rh, Ir, W or a compound.", "host": {"formula": "Al", "structure": "fcc", "space group": "Fm-3m (225)", "a, b and c in r²SCAN, Å": [3.995, 3.995, 3.995]}, "jump": {"sites": "from the Al site to another", "length, Å": 2.83, "in units of a, b and c": [0.0, 0.5, 0.5]}, "result": {"about": "K is the current's work over the whole jump, divided by the jump's length, the charge e and the current density. It's negative where the atom is pushed along the electrons' flow, towards the anode, and K over the metal's resistivity is the wind's part of this jump's effective charge Z*. The field's direct force isn't in it. An element's measured Z* combines all the jumps that carry it through the crystal, and a solute's also has the flow of vacancies around it.", "the wind's coefficient K, in µΩ·cm, for a current along the jump": {"r²SCAN": -292, "PBEsol": -292, "RPBE": -301, "LAK": -283}, "K with the Fermi level 0.05 eV lower and higher, in r²SCAN": [-288, -296], "direction": "As calculated, with the current along the jump, the wind pushes it along the electrons' flow in each method, and their range is 6% of their mean.", "the size of its mean force at 10 MA/cm², in r²SCAN, eV/µm": 0.29, "the highest energy over the start, with no current, eV": {"r²SCAN": 0.45, "PBEsol": 0.41, "RPBE": 0.37}, "rates": {"about": "The common logarithm of (kT/h) exp(−E/kT), per second, for this jump once the vacancy is there, with the highest energy as E. The prefactor is assumed, so it may be a power of ten or two off. In our tests, larger cells changed such barriers by up to 7%, or by up to about 2.5 powers of ten at 105 °C.", "105 °C": {"r²SCAN": 6.9, "PBEsol": 7.4, "RPBE": 8.0}, "400 °C": {"r²SCAN": 9.8, "PBEsol": 10.1, "RPBE": 10.4}}}, "along the path, in r²SCAN": {"the atom's progress along the jump at each image, Å": [0.12, 0.42, 0.74, 1.08, 1.41, 1.75, 2.09, 2.41, 2.71], "energy at each image, eV": [0.0, 0.07, 0.24, 0.39, 0.44, 0.39, 0.24, 0.07, 0.0], "K in each stretch between images, µΩ·cm": [-250, -302, -350, -364, -365, -349, -304, -251], "its nearest atoms in r²SCAN, Å": {"at the start": ["2 Al at 2.76", "2 Al at 2.77", "2 Al at 2.84", "4 Al at 2.89", "1 Al at 2.95"], "at the top": ["2 Al at 2.56", "2 Al at 2.57"]}, "the whole defect's resistivity, µΩ·cm per at.%": {"by our script, with Ziman's formula, along the jump": {"at the start": 2.44, "at the middle image": 3.34}, "at the start, as a mean over directions": {"by that formula": 2.43, "by the program's own solver, in r²SCAN": 2.37}}}, "series": ["The electrons' wind on dissolved Ge in conductors for wiring", "The electrons' wind on atoms that jump 2.83 Å into a vacancy of Al"], "structures, in r²SCAN": {"crystal": {"primitive vectors, Å": [[0.0, 1.9977, 1.9977], [1.9977, 0.0, 1.9977], [1.9977, 1.9977, 0.0]], "atoms, Å": ["Al 0 0 0"], "supercell, in primitive vectors": [[4, 0, 0], [0, 4, 0], [0, 0, 4]]}, "the jump's two sites, Å": [[0.0, 0.0, 0.0], [0.0, 1.9977, 1.9977]], "the atom and its nearest at the start, from its first site": ["Ge 0.002 0.083 0.082", "Al 1.978 2.009 0.018", "Al 1.979 0.02 2.01", "Al -1.984 2.011 0.017", "Al -1.984 0.015 2.012", "Al 0.002 -2.004 2.01", "Al 0 2.009 -2.009", "Al -1.998 0.001 -1.999", "Al 2.002 0.004 -2.003", "Al 2.001 -2.003 0", "Al -2.004 -2 0.006", "Al -0.001 -2 -1.999", "Al 0 3.973 0.021", "Al 0.001 0.021 3.973", "Al 3.988 0 0", "Al -3.985 0.001 0.004", "Al 0 0.001 -3.99", "Al -0.001 -3.991 -0.001"], "the atom and its nearest at the top, from its first site": ["Ge 0 0.999 0.999", "Al 2.107 2.03 -0.039", "Al -2.107 -0.032 2.037", "Al 2.108 -0.036 2.035", "Al -2.108 2.034 -0.037", "Al 0 1.963 -1.941", "Al 0 0.035 3.939", "Al -0.001 -1.943 1.961", "Al 0.001 3.941 0.037", "Al -1.981 -0.004 -1.966", "Al 1.981 2.002 3.964", "Al 1.982 -0.004 -1.968", "Al -1.982 2.001 3.966", "Al -1.98 3.967 2.005", "Al 1.98 -1.969 -0.007", "Al -1.983 -1.972 -0.002", "Al 1.983 3.969 2", "Al 0 3.97 3.968", "Al 0 -1.972 -1.971"]}, "run_times": ["r²SCAN relaxation of the perfect crystal (1 atoms): 3 s on 8 vCPUs (AMD EPYC).", "r²SCAN relaxations and nudged elastic band in the DFT code (63 atoms): 851 s on 16 vCPUs (Intel Xeon).", "r²SCAN single points along a jump, with their models in local orbitals, in the DFT code (63 atoms): 576 s on 16 vCPUs (Intel Xeon 6975P-C).", "PBEsol stresses of the perfect crystal, for its volume, in the DFT code (1 atoms): 5 s on 8 vCPUs (AMD EPYC).", "PBEsol single points along a jump, with their models in local orbitals, in the DFT code (63 atoms): 481 s on 16 vCPUs (Intel Xeon 6975P-C).", "RPBE stresses of the perfect crystal, for its volume, in the DFT code (1 atoms): 6 s on 8 vCPUs (AMD EPYC).", "RPBE single points along a jump, with their models in local orbitals, in the DFT code (63 atoms): 585 s on 16 vCPUs (Intel Xeon Platinum 8488C).", "LAK stresses of the perfect crystal, for its volume, in the DFT code (1 atoms): 6 s on 8 vCPUs (AMD EPYC).", "LAK single points along a jump, with their models in local orbitals, in the DFT code (63 atoms): 449 s on 16 vCPUs (AMD EPYC 9R45).", "r²SCAN residual resistivity in the DFT code (63 atoms): 88 s on 16 vCPUs (Intel Xeon 6975P-C)."]}